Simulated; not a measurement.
{"formula": "BaCrCl4", "space_group": "C2/m", "property": "magnetic ground state among collinear orders", "method": {"name": "r²SCAN+U+rVV10 (U = 1 eV on Cr)", "program": "dft", "known_error": "On oxides and halides with a U in our tests, it told rightly whether a magnet has a net moment or is an antiferromagnet in 158 of 184, missed measured ordered moments by 0.3 μB on average, and gave an order to 10 of 11 that really have none. Its competing phases and elements may have used any of our builds. Put on one zero, their energies agreed within 0.13 meV per atom in nine of ten, but about one magnetic run in fifty ended in another state."}, "notes": ["The moments are spins alone, and a site's is that within a sphere whose radius is about 0.4 of its atom's shortest bond.", "In our tests on five chlorides and bromides, the gap in r²SCAN with a U was up to 1.5 eV too narrow."], "caution": "Some of these results are doubtful; see the notes after them.", "values": {"magnetic_order": "antiferromagnetic", "kind_of_order_is_decided_in_this_method": true, "net_moment_μB_per_formula_unit": 0.0, "site_moments_μB": {"Cr": [3.43, -3.43]}, "list_of_orders": [{"order": "the ground state's order (spins opposed in all of the Cr–Cr pairs at 5.13 Å and all at 6.83 Å)", "energy_meV_per_magnetic_atom": -2.1}, {"order": "spins opposed in all of the Cr–Cr pairs at 5.13 Å and none at 6.83 Å", "energy_meV_per_magnetic_atom": -1.7}, {"order": "spins opposed in half of the Cr–Cr pairs at 5.13 Å and none at 6.83 Å", "energy_meV_per_magnetic_atom": -1.4}, {"order": "spins opposed in half of the Cr–Cr pairs at 5.13 Å and all at 6.83 Å", "energy_meV_per_magnetic_atom": -1.3}, {"order": "parallel spins", "energy_meV_per_magnetic_atom": 0}]}, "structure": {"cell": {"a": 7.501, "b": 7.003, "c": 6.826, "beta": 106.29}, "sites": [["Ba", "2a", 0, 0, 0], ["Cr", "2d", 0, 0.5, 0.5], ["Cl", "8j", 0.1691, 0.2615, 0.7237]], "relaxed_in": "r²SCAN+U+rVV10 (U = 1 eV on Cr)", "starting_structure": "a calculated one from the Alexandria database"}, "ground_state": {"method": "r²SCAN+U+rVV10", "program": "dft", "energy_above_hull_meV_per_atom": 57}, "notes_on_the_results": {"notes": ["By their coarse meshes of k-points, the list's energies can be several meV off.", "Spins are opposed in all of the Cr–Cr pairs at 5.13 Å and in all at 6.83 Å.", "This is the lowest state found from six collinear starts. The list's distances and energies, per Cr, are from rougher runs with fewer k-points, on the structure relaxed from parallel spins. With the full k-points, and relaxed only where that promised a gain, this state lies 2.1 meV per Cr below parallel spins. Relaxing this order promised next to no gain, so its structure is the one to which the parallel start relaxed. The list leaves out further states, from +0.3 up.", "The electrons with a U may settle in several states, and this is the lowest that a search found in this cell."]}}